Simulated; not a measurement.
{"formula": "ZrNb3(PO4)6", "space_group": "R3", "property": "relaxed structure and formation energy", "method": {"name": "r²SCAN", "program": "dft", "known_error": "On oxides and halides in our tests, it missed measured formation enthalpies by 0.07 eV per atom and volumes by 1% on average. Its competing phases and elements may have used any of our builds. Put on one zero, their energies agreed within 0.13 meV per atom in nine of ten, but about one magnetic run in fifty ended in another state."}, "notes": ["A learned potential took the relaxation's first steps, and DFT finished it. No distortion of lower symmetry was looked for, except any that an order of spins or orbitals brings, so the crystal may be unstable against one.", "The hull is built from a list of measured and predicted phases of these elements, in the same method. Most of those were relaxed by a learned potential and then loosely by DFT, which in a few left the potential's cell as it was.", "In our tests the cohesive energies of 22 transition metals missed by 0.4 eV per atom on average, and a compound carries its elements' errors in proportion.", "A label such as Nb1 counts that element's sites, in the structure's order.", "Our list of phases has no other structure of this formula, so none was compared.", "r²SCAN can choose the wrong magnetic order, or give one to a crystal that really has none."], "caution": "Some of these results are doubtful; see the notes after them.", "structure": {"cell": {"a": 8.784, "c": 22.283}, "sites": [["Zr", "3a", 0, 0, 0.0003], ["Nb", "3a", 0, 0, 0.2186], ["Nb", "3a", 0, 0, 0.502], ["Nb", "3a", 0, 0, 0.7189], ["P", "9b", 0.0492, 0.3834, 0.7769], ["P", "9b", 0.0566, 0.6747, 0.2776], ["O", "9b", 0.0066, 0.8222, 0.5547], ["O", "9b", 0.0257, 0.8314, 0.2683], ["O", "9b", 0.0431, 0.2083, 0.056], ["O", "9b", 0.042, 0.2075, 0.7691], ["O", "9b", 0.154, 0.4728, 0.1207], ["O", "9b", 0.1596, 0.7072, 0.6172], ["O", "9b", 0.1606, 0.4748, 0.833], ["O", "9b", 0.1706, 0.7117, 0.3332]], "relaxed_in": "r²SCAN", "before_relaxation": {"source": "a guess, made by putting other elements into another crystal's structure, and relaxing or resizing it with learned potentials", "space_group": "R3", "cell": {"a": 8.753, "c": 22.335}, "sites": [["Zr", "3a", 0, 0, 0], ["Nb", "3a", 0, 0, 0.2189], ["Nb", "3a", 0, 0, 0.5008], ["Nb", "3a", 0, 0, 0.7189], ["P", "9b", 0.0516, 0.3832, 0.7771], ["P", "9b", 0.0596, 0.6757, 0.2768], ["O", "9b", 0.0094, 0.8244, 0.5539], ["O", "9b", 0.0335, 0.8357, 0.2688], ["O", "9b", 0.0403, 0.2073, 0.0561], ["O", "9b", 0.0434, 0.2049, 0.7676], ["O", "9b", 0.1506, 0.4714, 0.1206], ["O", "9b", 0.1571, 0.706, 0.6175], ["O", "9b", 0.1637, 0.4695, 0.833], ["O", "9b", 0.1776, 0.7114, 0.3318]]}}, "values": {"formation_energy_eV_per_atom": -2.698, "energy_above_hull_meV_per_atom": 0, "cohesive_energy_eV_per_atom": 6.04, "band_gap_eV": 0.13, "gap_is_direct": true, "least_direct_gap_eV": 0.13, "density_g_per_cm3": 3.14, "volume_Å3_per_atom": 14.6, "magnetic_order": "ferromagnetic", "kind_of_order_is_decided_in_this_method": true, "net_moment_μB_per_formula_unit": 1.0, "dimensions_of_bonding": 3, "is_polar": true, "nearest_neighbours_Å": {"P–O": 1.51, "Nb–O": 1.95, "Zr–O": 2.06}, "neighbours": {"Zr": "6 O (3 at 2.06 and 3 at 2.08 Å) [ZrO₆ octahedron]", "Nb1 and Nb2": "6 O at 1.95 to 1.99 Å [NbO₆ octahedron]", "Nb3": "6 O (3 at 2.01 and 3 at 2.03 Å) [NbO₆ octahedron]", "P1 and P2": "4 O at 1.51 to 1.54 Å", "O1, O2, O4, O5, O7 and O8": "1 P at 1.52 to 1.54 Å and 1 Nb at 1.95 to 2.03 Å (P–O–Nb 151 to 161°)", "O3 and O6": "1 P at 1.51 to 1.52 Å and 1 Zr at 2.06 to 2.08 Å (P–O–Zr 152°)"}, "lowest_mixture_of_other_formulas": [{"formula": "Nb2(PO4)3", "space_group": "R-3c", "share_of_atoms": 0.5, "formation_energy_eV_per_atom": -2.595, "structure_is_from": "the Materials Project"}, {"formula": "ZrNb(PO4)3", "space_group": "R3c", "share_of_atoms": 0.5, "formation_energy_eV_per_atom": -2.798, "structure_is_from": "the Materials Project"}], "energy_above_that_mixture_meV_per_atom": -2}, "notes_on_the_results": {"notes": ["Through its 6 O, Zr shares corners with 6 P. Through its 6 O, each Nb shares corners with 6 P. Through its 4 O, each P shares corners with 1 Zr and 3 Nb.", "The formation energy is relative to ω-Zr (lower in r²SCAN than its usual form), bcc Nb, black P (measured enthalpies usually start from red P or else from white P, which lies higher) and O₂ molecules.", "The relaxed crystal is itself among the listed phases, one built by analogy with a form of TiNb₃P₆O₂₄.", "The band gap is direct, at a point near k = (0.29, −0.16, 0.07). Both edges of the gap belong to the majority spin. Here k is in the reciprocal axes of the conventional cell.", "Without a U, the gap in r²SCAN of a compound with moments on an open d shell can be several times too narrow."]}, "run_times": {"relaxation_and_ground_state": ["The learned potential PET-MAD, first guess at the structure, which DFT may not use (34 atoms): 18 s on 4 vCPUs (AMD EPYC).", "r²SCAN single point, 11 runs: from 14 s (34 atoms, 50 k-points, light settings) to 2.4 min (68 atoms, 32 k-points, spin-polarised, light settings) on 16 vCPUs (AMD EPYC), summing to 10 min.", "r²SCAN relaxation, 3 runs (34 atoms): from 24 s (98 k-points, 2 steps) to 2.1 min (98 k-points, spin-polarised, 12 steps) on 16 vCPUs (AMD EPYC), summing to 3.0 min.", "r²SCAN single point with band energies, 2 runs (34 atoms, 98 k-points, spin-polarised): 54 s (bands at 31 k-points) and 81 s (bands at 42 k-points) on 16 vCPUs (AMD EPYC).", "r²SCAN single point (34 atoms, 98 k-points, spin-polarised): 34 s on 16 vCPUs (AMD EPYC).", "Together these used 4.3 vCPU-hours."]}}